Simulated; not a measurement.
{"formula": "In(OH)3", "space_group": "R-3", "property": "the gap and the moments in a hybrid functional", "method": {"name": "a hybrid functional, starting from the crystal as relaxed in r²SCAN", "program": "dft", "settings": {"hybrid": "r2SCAN0"}, "run_in": "r²SCAN0", "as_run": ["The DFT code calculated the crystal as relaxed in r²SCAN, with no atom moved, in r²SCAN0, which has 25% exact exchange at every range, with the rest of exchange and correlation from r²SCAN."], "in_general": "Bands and any moments are made self-consistent in the hybrid from the ground state's magnetic order, with atoms held and without spin–orbit coupling. The less a crystal screens, the more exact exchange it needs. In our tests against 125 nonmagnetic solids' measured gaps, HSE06 was mostly nearer where PBE0 gave under 5 eV, which averaged 0.5 too wide. PBE0 was nearer above. Beyond 6.5 eV both fell short. The DFT code gives the levels and the moments, and our own scripts find the band edges among them.", "caveats": ["The real crystal is cubic, with each H in one of two places at random. This is an ordered model of it."]}, "notes": ["The DFT code calculated the crystal as relaxed in r²SCAN, with no atom moved, in r²SCAN0, which has 25% exact exchange at every range, with the rest of exchange and correlation from r²SCAN."], "structure": {"cell": {"a": 11.324, "c": 6.859}, "sites": [["In", "3a", 0, 0, 0], ["In", "9e", 0.5, 0, 0], ["O", "18f", 0.0074, 0.1629, 0.1759], ["O", "18f", 0.0528, 0.2732, 0.6037], ["H", "18f", 0.0235, 0.5992, 0.6505], ["H", "18f", 0.0734, 0.8807, 0.7382]], "relaxed_in": "r²SCAN", "starting_structure": "a calculated one from the Materials Project"}, "values": {"band_gap_by_r²SCAN0_in_eV": 5.75}, "notes_on_the_results": {"notes": ["Band gap (r²SCAN0): 5.75 eV, indirect, from the zone-boundary point k = (0, 1, 0.5) to Γ. The least direct gap is 5.87 eV, at Γ. r²SCAN's own gap is 3.57 eV, and its least direct gap is 3.67 eV. Here k is in the reciprocal axes of the conventional cell."]}, "run_times": {"this_calculation": ["r²SCAN0 single point with band energies (28 atoms, 3×3×3 k-mesh, bands at 3 k-points): 32 s on 16 vCPUs (Intel Xeon)."]}}